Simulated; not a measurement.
{"formula": "C5H14Cl4N3Sb", "space_group": "P-1", "property": "relaxed structure and formation energy", "method": {"name": "r²SCAN+rVV10", "program": "dft", "known_error": "On molecular and organic crystals with hydrogen in our tests, none with a Hubbard U, it put 14 formation energies 0.1 eV per atom below their measured enthalpies, and made volumes 5% too small, on average. Its competing phases and elements may have used any of our builds. Put on one zero, their energies agreed within 0.13 meV per atom in nine of ten, but about one magnetic run in fifty ended in another state."}, "notes": ["The values with spin–orbit coupling rest on a further run, with no atom moved. All the others leave it out.", "The hull is built from a list of measured and predicted phases of these elements, in the same method. Most of those were relaxed by a learned potential and then loosely by DFT, which in a few left the potential's cell as it was.", "The formation energy leaves out zero-point energy, which matters with so much hydrogen, and in our tests those of compounds rich in N–H bonds lay 0.06 to 0.19 eV per atom below their measured enthalpies.", "The cohesive energy is relative to free atoms, and not to free molecules.", "An organic compound can lie far above the hull and still keep, since its bonds change only over high barriers.", "The groups are judged by their atoms' distances, and leave out bonds to metals.", "A label such as N1 counts that element's sites, in the structure's order.", "In a crystal of molecules, the gap in r²SCAN+rVV10 was typically 35 to 45% narrower than by G₀W₀ in our tests.", "With spin–orbit coupling a gap in r²SCAN+rVV10 is usually too narrow, so it needn't be nearer the real one than the gap without."], "structure": {"cell": {"a": 7.745, "b": 8.792, "c": 10.295, "alpha": 100.89, "beta": 104.56, "gamma": 104.03}, "sites": [["N", "2i", 0.0299, 0.0819, 0.2673], ["N", "2i", 0.0912, 0.8738, 0.1299], ["N", "2i", 0.1813, 0.1756, 0.8048], ["H", "2i", 0.0302, 0.6432, 0.1688], ["H", "2i", 0.0657, 0.8662, 0.7099], ["H", "2i", 0.0749, 0.6474, 0.0069], ["H", "2i", 0.1639, 0.1538, 0.2966], ["H", "2i", 0.1708, 0.0627, 0.6025], ["H", "2i", 0.2367, 0.9287, 0.9925], ["H", "2i", 0.1915, 0.0974, 0.088], ["H", "2i", 0.2315, 0.3265, 1.0042], ["H", "2i", 0.2602, 0.725, 0.1674], ["H", "2i", 0.3561, 0.2454, 0.6894], ["H", "2i", 0.299, 0.4299, 0.8833], ["H", "2i", 0.3688, 1.0211, 0.1703], ["H", "2i", 0.3677, 0.0632, 0.7361], ["H", "2i", 0.4324, 0.3117, 0.9585], ["Sb", "2i", 0.3123, 0.5916, 0.5634], ["C", "2i", 0.0196, 0.0743, 0.802], ["C", "2i", 0.1134, 0.7121, 0.1166], ["C", "2i", 0.2304, 0.9874, 0.0938], ["C", "2i", 0.2737, 0.1332, 0.7025], ["C", "2i", 0.2908, 0.3196, 0.919], ["Cl", "2i", 0.0481, 0.6908, 0.4507], ["Cl", "2i", 0.3009, 0.7232, 0.7969], ["Cl", "2i", 0.3466, 0.4556, 0.2957], ["Cl", "2i", 0.4817, 0.1628, 0.4482]], "relaxed_in": "r²SCAN+rVV10", "before_relaxation": {"source": "a measured one from the Crystallography Open Database", "space_group": "P-1", "cell": {"a": 7.873, "b": 8.985, "c": 10.412, "alpha": 101.55, "beta": 104.51, "gamma": 103.52}, "sites": [["N", "2i", 0.0367, 0.0745, 0.2733], ["N", "2i", 0.0874, 0.8666, 0.1335], ["N", "2i", 0.1781, 0.172, 0.8008], ["H", "2i", 0.012, 0.6433, 0.145], ["H", "2i", 0.0312, 0.8856, 0.6791], ["H", "2i", 0.1001, 0.6607, 0.0273], ["H", "2i", 0.1434, 0.1381, 0.2731], ["H", "2i", 0.1848, 0.0359, 0.6249], ["H", "2i", 0.2015, 0.9477, 0.9997], ["H", "2i", 0.217, 0.0836, 0.1267], ["H", "2i", 0.224, 0.3304, 0.9789], ["H", "2i", 0.2246, 0.72, 0.1819], ["H", "2i", 0.2989, 0.2149, 0.6584], ["H", "2i", 0.3243, 0.401, 0.8823], ["H", "2i", 0.3453, 0.9744, 0.1434], ["H", "2i", 0.3768, 0.1035, 0.7397], ["H", "2i", 0.4021, 0.2896, 0.9635], ["Sb", "2i", 0.3115, 0.5975, 0.5654], ["C", "2i", 0.0198, 0.0797, 0.7974], ["C", "2i", 0.106, 0.709, 0.1201], ["C", "2i", 0.2247, 0.9777, 0.0977], ["C", "2i", 0.2673, 0.1276, 0.6969], ["C", "2i", 0.2922, 0.31, 0.9162], ["Cl", "2i", 0.0455, 0.6871, 0.4558], ["Cl", "2i", 0.301, 0.7262, 0.7921], ["Cl", "2i", 0.3588, 0.4483, 0.2995], ["Cl", "2i", 0.4971, 0.1668, 0.4517]]}}, "values": {"formation_energy_eV_per_atom": -0.386, "energy_above_hull_meV_per_atom": 162, "cohesive_energy_eV_per_atom": 3.86, "band_gap_eV": 3.91, "gap_is_direct": false, "least_direct_gap_eV": 3.93, "density_g_per_cm3": 1.99, "volume_Å3_per_atom": 11.75, "magnetic_order": "none", "formation_energy_with_spin_orbit_eV_per_atom": -0.385, "band_gap_with_spin_orbit_eV": 3.77, "least_direct_gap_with_spin_orbit_eV": 3.79, "covalent_groups_of_non_metals_per_formula_unit": {"C5H14N3": 1}, "dimensions_of_bonding": 0, "is_polar": false, "nearest_neighbours_Å": {"N–H": 1.01, "H–C": 1.09, "N–C": 1.33, "Sb–Cl": 2.4, "H–Cl": 2.53}, "neighbours": {"N1": "2 H at 1.01 Å (117° apart) and 1 C at 1.33 Å", "N2 and N3": "3 C at 1.34 to 1.46 Å", "H1, H3, H5, H6, H7, H8, H9, H10, H11, H12, H13 and H14": "1 C at 1.09 to 1.10 Å", "H2 and H4": "1 N at 1.01 Å, facing 1 Cl at 2.53 Å (N–H···Cl 138 to 145°)", "Sb": "6 Cl (3 at 2.40 to 2.52 and 3 at 2.84 to 3.21 Å)", "C1": "3 N (1 at 1.33 and 2 at 1.34 Å)", "C2, C3, C4 and C5": "3 H at 1.09 to 1.10 Å and 1 N at 1.46 Å", "Cl1": "2 Sb at 2.52 and 3.21 Å (102° apart)", "Cl2 and Cl4": "1 Sb at 2.40 to 2.50 Å", "Cl3": "1 H at 2.69 Å (bonded to another atom) and 2 Sb at 2.84 and 2.89 Å (Sb–Cl–Sb 89°)"}, "lowest_mixture_of_other_formulas": [{"formula": "NH4Cl", "space_group": "P-43m", "share_of_atoms": 0.667, "formation_energy_eV_per_atom": -0.706, "structure_is_from": "the Materials Project"}, {"formula": "C", "share_of_atoms": 0.167}, {"formula": "CH4", "space_group": "I-43m", "share_of_atoms": 0.093, "formation_energy_eV_per_atom": -0.258, "structure_is_from": "the Materials Project"}, {"formula": "SbCl3", "space_group": "Pnma", "share_of_atoms": 0.049, "formation_energy_eV_per_atom": -1.099, "structure_is_from": "the Materials Project"}, {"formula": "Sb", "share_of_atoms": 0.025}], "energy_above_that_mixture_meV_per_atom": 162}, "measured": ["Measured at 295 K: a = 7.873 Å, b = 8.985 Å, c = 10.412 Å, α = 101.55°, β = 104.51° and γ = 103.52° (Bujak et al., Acta Crystallographica C, 1999; COD 2008910). The relaxed volume is 4.8% smaller. In the measured cell, the relaxed fractional coordinates put every atom but H within 0.14 Å of its measured place, and every H within 0.47 Å. A measured place of H is often rough, above all where it was found with X-rays, which hardly see H and put it too near the atom that it is bonded to."], "notes_on_the_results": {"notes": ["DFT reaches this structure both by itself and after a learned potential has taken the relaxation's first steps. No distortion of lower symmetry was looked for, except any that an order of spins or orbitals brings, so the crystal may be unstable against one.", "Through its 6 Cl, Sb shares edges with 2 Sb. That count leaves out N and C.", "The strongest bonds, judged by their lengths, form separate C₅H₁₄N₃ and Sb₂Cl₈ groups, and the shortest contact between those is H–H at 2.32 Å. That joins two of one kind of part, and not parts of different kinds. Between atoms other than H it is Sb–Cl at 3.21 Å.", "The formation energy is relative to N₂ molecules, H₂ molecules, rhombohedral Sb, graphite and Cl₂ molecules.", "No other structure of this formula was found to lie lower.", "No moments survive from a start with parallel spins.", "The band gap is indirect, from the zone-boundary point k = (0.5, 0, −0.5) to the zone-boundary point k = (0, 0, 0.5). The least direct gap lies at the zone-boundary point k = (0.5, 0, −0.5). Here k is in the reciprocal axes of the conventional cell."]}, "run_times": {"relaxation_and_ground_state": ["The learned potential PET-MAD, first guess at the structure, which DFT may not use (54 atoms): 39 s on 4 vCPUs (AMD EPYC).", "r²SCAN+rVV10 single point, 3 runs (54 atoms): from 5 s (12 k-points) to 25 s (18 k-points, spin-polarised) on 16 vCPUs, summing to 47 s.", "r²SCAN+rVV10 relaxation, 3 runs (54 atoms): from 33 s (72 k-points, 2 steps) to 39 s (12 k-points, 11 steps) on 16 vCPUs (Intel Xeon), summing to 1.8 min.", "r²SCAN+rVV10 single point with band energies, 2 runs (54 atoms, 18 k-points): 13 s (bands at 38 k-points) and 35 s (bands at 78 k-points) on 16 vCPUs.", "r²SCAN+rVV10+SOC single point with band energies, 2 runs (54 atoms, 12 k-points): 18 s (with a search for the band edges over many further k-points) and 79 s (bands at 14 k-points) on 16 vCPUs.", "Together these used 83 vCPU-minutes."]}}